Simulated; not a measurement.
{"material": "amorphous SiO₂/largely crystalline HfO₂ with an oxide layer of 75% Lu and 25% Ti", "family": "dipole layers between amorphous silica and largely crystalline hafnia", "design": {"dopant": "Lu", "codopant": "Ti", "share": 25}, "added_cations_1e14_per_cm2": {"Lu": 5.44, "Ti": 1.81}, "method": "Learned potentials made this structure. NEP89 quenched the two films, and PET-MAD relaxed them, and then, with every mass set to 25 u, melted the middle of the stack at 5000 K, held it at 3200 K for 4.5 ps, cooled it to 1400 K in 9 ps and then to 100 K, and relaxed it. r²SCAN at 500 eV (PAW, Γ point, dipole correction) then relaxed it for up to 12 steps, towards 0.12 eV/Å. Atoms tagged 0 stayed where the potentials put them, and those tagged 2 moved as one body. The undoped stacks' and crystalline oxides' values were calculated beforehand in the DFT code, with the same PAW files. A threshold shift is the vacuum step of a blank, which is the same stack with a layer of HfO₂, less this stack's.", "check_against_measurements": "This method missed its check: for six elements, differences between mean shifts were 0.32 V off, where 0.25 was allowed and predicting no change gives 0.44. That supports a large change's direction, and not its size. The other quantities are unchecked. No measured shift was compared for Lu. Measured with Ti alone, in other stacks: about +0.25 V for 1 nm of its oxide (Maeng et al., Applied Physics Letters 96, 082905, 2010).", "limits": "There is no silicon channel, gate metal or fixed charge, and the layer was put at the interface by hand. The potentials have no explicit long-range electrostatics. PET-MAD's energies favour large dipoles more than r²SCAN's do, so it probably exaggerates differences between layers. The slab's free faces can set its gap. The melt's height is fixed by an assumed volume for each oxide, which the added thickness mostly repeats.", "note": "This is one small glass. Its step scatters from glass to glass by 0.6 to 1.2 V, depending on the layer, so only the mean of many is a prediction. A state's shares are as the DFT code divides it among the atoms, and another division would give other shares.", "zero_of_the_shifts": "The blank only adds HfO₂ to HfO₂, which should shift nothing, yet its vacuum step lies 0.26 ± 0.05 V from that of the stack with no layer, for an unknown cause. So the zero of these shifts is unsure by about that much, and those from the blank were mostly more negative than the measured ones. This layer's mean shift is negative from the blank and positive from the stack with no layer, so the calculation doesn't show which way it moves a threshold.", "threshold_shift_of_all_cells_V": {"mean": -0.221, "standard_error": 0.071, "cells": 128, "mean_from_the_stack_with_no_layer": 0.044}, "r2SCAN": {"vacuum_step_hafnia_less_silica_eV": -1.26, "slab_gap_eV": 2.693, "highest_filled_state_shares": {"O": 0.96, "Si": 0.0, "Hf": 0.04, "Ti": 0.0, "Lu": 0.0}, "lowest_empty_state_shares": {"O": 0.19, "Si": 0.01, "Hf": 0.04, "Ti": 0.76, "Lu": 0.01}, "threshold_shift_V": -0.265, "largest_force_left_eV_per_angstrom": 0.074, "dopants": {"Lu": {"effective_coordination_number": 5.6, "oxygen_bond_angstrom": 2.221, "share_of_its_oxygens_on_Si": 0.52, "share_of_its_oxygens_on_Hf": 0.48}, "Ti": {"effective_coordination_number": 4.62, "oxygen_bond_angstrom": 1.889, "share_of_its_oxygens_on_Si": 0.2, "share_of_its_oxygens_on_Hf": 0.6}}, "Si_O_Si_bridges": 39, "oxygens_on_one_Si": 18, "O_O_bonds": 0}, "structure_from_the_learned_potentials": {"cell_angstrom": [10.5, 10.5, 29.0], "elements": "O Si Si O O O Si O O O O Si O Si Si O Si Si O O O Si Si O O O O O O O O O Si O O O Si Si O O O Si O O O O Si O Si O Si O O O O Si O O Si Si O O Si Si O O Si O Si O O O Hf O O Hf O O Hf O O O Hf Hf Hf O O Hf O O Hf O O Hf O O O Hf O O O O O O Hf Hf O O O O O O O O O O O Hf Hf O O O O O O Hf Hf O O Hf O O Hf Hf Hf O O O O Hf O Hf Hf Hf O O Ti O O O Lu Lu O O O O O Lu Ti O Lu Lu O Lu O", "tags": "110111100111101011111011101101111001010000000011000001100111110010010000122122112221122122111222111111122111211212221221112122122211222221111221111111111111111111111", "positions_angstrom": [[9.629, 0.358, 10.624], [1.799, 8.208, 9.435], [0.545, 3.571, 8.856], [1.278, 1.608, 12.208], [10.203, 4.209, 10.138], [8.128, 4.703, 11.942], [3.966, 4.179, 12.907], [4.433, 6.752, 5.269], [5.133, 9.379, 5.765], [8.782, 8.222, 11.964], [4.862, 5.529, 9.494], [9.734, 4.623, 11.666], [8.092, 10.342, 13.266], [8.955, 9.348, 6.906], [0.999, 0.055, 15.113], [5.259, 4.156, 5.325], [9.69, 7.334, 10.954], [8.245, 6.482, 18.76], [1.037, 7.753, 17.32], [5.269, 10.126, 10.495], [10.282, 6.132, 11.904], [8.358, 6.497, 8.159], [3.736, 10.203, 10.976], [7.455, 2.244, 12.405], [3.522, 3.348, 14.329], [4.256, 7.725, 7.706], [8.865, 6.675, 9.706], [1.579, 2.607, 9.638], [6.817, 6.023, 8.083], [3.789, 5.675, 13.409], [6.887, 8.048, 14.066], [6.729, 5.386, 15.243], [6.257, 0.0, 9.317], [9.848, 2.943, 7.882], [9.446, 10.3, 8.12], [0.271, 10.397, 16.564], [4.066, 5.213, 5.703], [2.24, 2.276, 11.09], [5.896, 3.523, 7.735], [5.955, 1.586, 5.81], [10.474, 4.151, 5.592], [6.244, 3.152, 6.19], [1.408, 8.662, 7.943], [2.59, 8.597, 5.702], [10.284, 9.016, 5.98], [8.441, 7.936, 7.48], [6.911, 3.651, 11.681], [9.246, 8.119, 14.622], [6.064, 0.06, 6.424], [7.864, 3.404, 6.003], [1.165, 8.214, 6.41], [2.559, 4.74, 5.256], [1.379, 4.453, 7.759], [7.377, 1.224, 9.413], [3.455, 1.291, 10.788], [1.242, 4.994, 6.207], [0.971, 6.608, 6.238], [2.542, 6.742, 9.345], [8.226, 8.697, 13.425], [8.61, 0.094, 9.458], [7.461, 9.379, 9.469], [6.734, 3.901, 10.073], [9.262, 3.897, 6.667], [3.867, 6.323, 8.496], [2.77, 9.331, 10.025], [5.434, 0.229, 7.923], [4.122, 8.143, 6.108], [0.469, 8.113, 10.36], [6.134, 4.733, 8.797], [9.126, 5.378, 7.309], [7.634, 10.082, 6.266], [3.843, 5.244, 7.302], [2.337, 3.131, 19.543], [5.597, 7.721, 21.928], [5.595, 10.444, 21.734], [8.909, 3.417, 19.815], [9.096, 7.72, 21.926], [7.348, 5.234, 23.689], [0.156, 4.638, 17.075], [2.808, 3.633, 11.864], [9.099, 10.444, 21.735], [0.346, 2.794, 23.739], [9.096, 3.942, 23.316], [7.632, 7.032, 15.717], [3.241, 0.079, 18.693], [3.845, 5.235, 23.689], [9.094, 2.47, 21.926], [5.394, 5.549, 19.366], [3.845, 8.043, 23.741], [7.346, 2.793, 23.744], [10.438, 9.142, 18.401], [3.823, 7.745, 15.505], [5.359, 0.909, 14.512], [9.098, 9.191, 23.318], [0.347, 8.043, 23.741], [0.347, 10.485, 23.692], [7.734, 0.264, 15.772], [2.127, 6.906, 19.017], [7.202, 6.524, 20.023], [6.336, 8.472, 16.883], [6.186, 1.865, 17.408], [0.299, 2.804, 19.852], [1.7, 4.889, 18.514], [0.345, 5.235, 23.689], [2.097, 3.941, 23.316], [6.922, 3.942, 16.713], [0.338, 2.938, 16.042], [3.693, 1.512, 20.13], [7.346, 10.484, 23.692], [3.779, 6.468, 20.141], [4.463, 6.39, 17.659], [9.098, 5.194, 21.732], [8.725, 7.927, 18.234], [2.097, 10.444, 21.734], [5.597, 5.195, 21.733], [5.597, 2.47, 21.929], [8.806, 0.185, 18.112], [5.597, 3.941, 23.316], [7.346, 6.606, 22.216], [7.195, 5.949, 17.596], [5.466, 3.853, 12.398], [0.551, 7.66, 19.84], [2.097, 2.469, 21.926], [2.802, 2.046, 17.885], [3.846, 2.794, 23.742], [3.846, 1.354, 22.217], [5.658, 2.186, 19.449], [7.347, 8.043, 23.743], [2.095, 5.195, 21.733], [2.097, 9.191, 23.317], [5.466, 0.103, 18.99], [6.745, 3.954, 18.976], [0.345, 6.605, 22.215], [5.597, 9.191, 23.318], [0.345, 1.355, 22.216], [2.096, 7.721, 21.925], [3.846, 10.485, 23.692], [4.951, 3.906, 16.551], [7.521, 1.879, 20.127], [9.317, 1.494, 16.446], [8.928, 3.129, 17.7], [7.345, 1.355, 22.218], [3.846, 6.606, 22.215], [6.897, 10.34, 17.602], [1.512, 9.138, 14.556], [4.276, 3.858, 19.549], [7.072, 1.214, 14.208], [9.396, 5.32, 18.928], [2.35, 0.988, 15.008], [3.644, 9.696, 12.467], [3.85, 5.487, 15.506], [9.565, 1.385, 12.336], [3.346, 8.54, 18.601], [7.828, 2.642, 15.267], [9.485, 5.942, 16.108], [4.054, 10.197, 16.756], [10.258, 3.572, 12.776], [3.734, 9.671, 14.442], [4.481, 8.196, 17.109], [1.322, 10.361, 19.061], [0.641, 7.265, 15.292], [4.12, 1.988, 16.076], [10.344, 1.001, 14.407], [1.353, 2.88, 14.064], [1.623, 5.355, 15.727]]}, "structure_after_r2SCAN": {"cell_angstrom": [10.5, 10.5, 29.0], "elements": "O Si Si O O O Si O O O O Si O Si Si O Si Si O O O Si Si O O O O O O O O O Si O O O Si Si O O O Si O O O O Si O Si O Si O O O O Si O O Si Si O O Si Si O O Si O Si O O O Hf O O Hf O O Hf O O O Hf Hf Hf O O Hf O O Hf O O Hf O O O Hf O O O O O O Hf Hf O O O O O O O O O O O Hf Hf O O O O O O Hf Hf O O Hf O O Hf Hf Hf O O O O Hf O Hf Hf Hf O O Ti O O O Lu Lu O O O O O Lu Ti O Lu Lu O Lu O", "tags": "110111100111101011111011101101111001010000000011000001100111110010010000122122112221122122111222111111122111211212221221112122122211222221111221111111111111111111111", "positions_angstrom": [[9.694, 0.43, 10.569], [1.857, 8.25, 9.414], [0.545, 3.571, 8.856], [1.408, 1.771, 12.147], [10.239, 4.239, 10.138], [8.192, 4.873, 11.902], [4.066, 4.343, 12.708], [4.433, 6.752, 5.269], [5.133, 9.379, 5.765], [8.8, 8.328, 11.822], [4.856, 5.507, 9.496], [9.794, 4.758, 11.636], [8.213, 10.518, 13.089], [8.955, 9.348, 6.906], [1.113, 0.246, 14.942], [5.259, 4.156, 5.325], [9.753, 7.425, 10.884], [8.377, 6.718, 18.483], [1.167, 7.928, 17.084], [5.34, 10.175, 10.507], [10.366, 6.256, 11.867], [8.358, 6.497, 8.159], [3.778, 10.28, 10.856], [7.595, 2.381, 12.281], [3.638, 3.544, 14.143], [4.256, 7.725, 7.706], [8.949, 6.696, 9.671], [1.596, 2.6, 9.576], [6.817, 6.023, 8.083], [3.901, 5.85, 13.168], [6.944, 8.283, 13.913], [6.809, 5.607, 15.014], [6.297, 0.028, 9.297], [9.848, 2.943, 7.882], [9.446, 10.3, 8.12], [0.39, 10.58, 16.388], [4.066, 5.213, 5.703], [2.353, 2.372, 10.989], [5.896, 3.523, 7.735], [5.955, 1.586, 5.81], [10.474, 4.151, 5.592], [6.244, 3.152, 6.19], [1.408, 8.662, 7.943], [2.59, 8.597, 5.702], [10.284, 9.016, 5.98], [8.441, 7.936, 7.48], [7.023, 3.782, 11.616], [9.333, 8.324, 14.433], [6.064, 0.06, 6.424], [7.864, 3.404, 6.003], [1.165, 8.214, 6.41], [2.559, 4.74, 5.256], [1.379, 4.453, 7.759], [7.404, 1.261, 9.367], [3.547, 1.374, 10.655], [1.242, 4.994, 6.207], [0.971, 6.608, 6.238], [2.56, 6.763, 9.362], [8.295, 8.883, 13.258], [8.634, 0.136, 9.448], [7.496, 9.413, 9.477], [6.863, 3.958, 10.014], [9.262, 3.897, 6.667], [3.867, 6.323, 8.496], [2.863, 9.396, 9.883], [5.434, 0.229, 7.923], [4.122, 8.143, 6.108], [0.544, 8.222, 10.36], [6.134, 4.733, 8.797], [9.126, 5.378, 7.309], [7.634, 10.082, 6.266], [3.843, 5.244, 7.302], [2.474, 3.358, 19.247], [5.736, 8.055, 21.636], [5.734, 10.778, 21.442], [9.024, 3.668, 19.546], [9.235, 8.054, 21.634], [7.487, 5.568, 23.397], [0.267, 4.849, 16.84], [2.943, 3.772, 11.651], [9.238, 10.778, 21.443], [0.485, 3.128, 23.447], [9.235, 4.275, 23.024], [7.737, 7.236, 15.515], [3.372, 0.289, 18.455], [3.984, 5.569, 23.397], [9.233, 2.804, 21.634], [5.524, 5.78, 19.135], [3.984, 8.377, 23.449], [7.485, 3.127, 23.452], [10.568, 9.357, 18.159], [3.911, 7.92, 15.284], [5.459, 1.08, 14.285], [9.237, 9.524, 23.026], [0.486, 8.377, 23.449], [0.486, 10.819, 23.4], [7.851, 0.437, 15.585], [2.242, 7.11, 18.778], [7.346, 6.808, 19.744], [6.439, 8.669, 16.693], [6.321, 2.06, 17.172], [0.422, 3.056, 19.555], [1.837, 5.11, 18.239], [0.484, 5.569, 23.397], [2.236, 4.274, 23.024], [7.051, 4.149, 16.466], [0.47, 3.11, 15.904], [3.817, 1.759, 19.855], [7.485, 10.817, 23.399], [3.929, 6.747, 19.865], [4.572, 6.576, 17.416], [9.237, 5.528, 21.44], [8.848, 8.141, 17.886], [2.236, 10.777, 21.442], [5.736, 5.529, 21.441], [5.736, 2.804, 21.637], [8.937, 0.409, 17.917], [5.736, 4.275, 23.024], [7.485, 6.94, 21.924], [7.315, 6.153, 17.351], [5.578, 3.958, 12.307], [0.648, 7.834, 19.602], [2.236, 2.803, 21.634], [2.95, 2.246, 17.616], [3.986, 3.128, 23.45], [3.985, 1.688, 21.925], [5.781, 2.417, 19.181], [7.486, 8.376, 23.451], [2.234, 5.528, 21.441], [2.236, 9.524, 23.025], [5.581, 0.322, 18.756], [6.862, 4.182, 18.732], [0.484, 6.939, 21.923], [5.736, 9.525, 23.026], [0.484, 1.689, 21.924], [2.235, 8.055, 21.633], [3.985, 10.818, 23.4], [5.082, 4.101, 16.334], [7.651, 2.119, 19.846], [9.425, 1.685, 16.254], [9.016, 3.367, 17.45], [7.484, 1.689, 21.926], [3.985, 6.94, 21.923], [7.031, 10.522, 17.406], [1.604, 9.331, 14.382], [4.387, 4.108, 19.317], [7.182, 1.377, 14.025], [9.524, 5.559, 18.654], [2.461, 1.177, 14.844], [3.577, 9.782, 12.332], [3.99, 5.679, 15.281], [9.706, 1.551, 12.222], [3.462, 8.747, 18.354], [7.939, 2.823, 15.054], [9.592, 6.123, 15.846], [4.195, 10.393, 16.537], [10.333, 3.731, 12.745], [3.844, 9.851, 14.279], [4.594, 8.376, 16.888], [1.458, 10.552, 18.831], [0.748, 7.433, 15.037], [4.283, 2.175, 15.853], [10.438, 1.189, 14.276], [1.479, 3.099, 13.968], [1.726, 5.505, 15.439]]}, "run_times": ["melt and quench of 2 cells with the learned potential PET-MAD, 64 runs (165 atoms): 2,186 to 5,502 s each on 4 vCPUs (AMD EPYC, Intel Xeon).", "r²SCAN relaxation, 128 runs (165 atoms): 105 to 862 s each on 16 vCPUs (AMD EPYC, Intel Xeon).", "HSE06 single point, 4 runs (165 atoms): 472 to 562 s each on 16 vCPUs (AMD EPYC)."]}